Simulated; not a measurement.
{"material": "amorphous SiO₂/largely crystalline HfO₂ with an oxide layer of 75% Yb and 25% Ti", "family": "dipole layers between amorphous silica and largely crystalline hafnia", "design": {"dopant": "Ti", "codopant": "Yb", "share": 75}, "added_cations_1e14_per_cm2": {"Ti": 1.81, "Yb": 5.44}, "method": "Learned potentials made this structure. NEP89 quenched the two films, and PET-MAD relaxed them, and then, with every mass set to 25 u, melted the middle of the stack at 5000 K, held it at 3200 K for 4.5 ps, cooled it to 1400 K in 9 ps and then to 100 K, and relaxed it. r²SCAN in VASP at 420 eV (PAW, Γ point, dipole correction) then relaxed it for up to 12 steps, towards 0.12 eV/Å. Atoms tagged 0 stayed where the potentials put them, and those tagged 2 moved as one body. A threshold shift is the vacuum step of a blank, which is the same stack with a layer of HfO₂, less this stack's. The learned potential is poor for open 4f shells, so it melted Lu in place of Yb, and only the DFT relaxation tells the two apart. There Yb is trivalent, with its 4f electrons held in the core, so their levels are left out of the gap. Our DFT code has no PAW file of Eu, Gd or Yb with 4f in the core, so VASP calculated these cells. The undoped ones are our DFT code's.", "check_against_measurements": "This method missed its check: for six elements, differences between mean shifts were 0.32 V off, where 0.25 was allowed and predicting no change gives 0.44. That supports a large change's direction, and not its size. The other quantities are unchecked. Measured with Ti alone, in other stacks: about +0.25 V for 1 nm of its oxide (Maeng et al., Applied Physics Letters 96, 082905, 2010). No measured shift was compared for Yb.", "limits": "There is no silicon channel, gate metal or fixed charge, and the layer was put at the interface by hand. The potentials have no explicit long-range electrostatics. PET-MAD's energies favour large dipoles more than r²SCAN's do, so it probably exaggerates differences between layers. The slab's free faces can set its gap. The melt's height is fixed by an assumed volume for each oxide, which the added thickness mostly repeats.", "note": "This is one small glass. Its step scatters from glass to glass by 0.6 to 1.2 V, depending on the layer, so only the mean of many is a prediction. A state's shares are of its weight inside VASP's PAW spheres, and another division would give other shares.", "zero_of_the_shifts": "The blank only adds HfO₂ to HfO₂, which should shift nothing, yet its vacuum step lies 0.26 ± 0.05 V from that of the stack with no layer, for an unknown cause. So the zero of these shifts is unsure by about that much, and those from the blank were mostly more negative than the measured ones. This layer's mean shift is negative from the blank and positive from the stack with no layer, so the calculation doesn't show which way it moves a threshold.", "threshold_shift_of_all_cells_V": {"mean": -0.137, "standard_error": 0.068, "cells": 126, "mean_from_the_stack_with_no_layer": 0.123}, "r2SCAN": {"vacuum_step_hafnia_less_silica_eV": -0.897, "slab_gap_eV": 3.09, "highest_filled_state_shares": {"O": 0.94, "Si": 0.0, "Hf": 0.06, "Yb": 0.0, "Ti": 0.0}, "lowest_empty_state_shares": {"O": 0.11, "Si": 0.01, "Hf": 0.07, "Yb": 0.01, "Ti": 0.82}, "threshold_shift_V": 0.13, "largest_force_left_eV_per_angstrom": 0.117, "dopants": {"Ti": {"effective_coordination_number": 4.16, "oxygen_bond_angstrom": 1.858, "share_of_its_oxygens_on_Si": 0.56, "share_of_its_oxygens_on_Hf": 0.44}, "Yb": {"effective_coordination_number": 5.53, "oxygen_bond_angstrom": 2.218, "share_of_its_oxygens_on_Si": 0.69, "share_of_its_oxygens_on_Hf": 0.42}}, "Si_O_Si_bridges": 36, "oxygens_on_one_Si": 24, "O_O_bonds": 0}, "structure_from_the_learned_potentials": {"cell_angstrom": [10.5, 10.5, 29.0], "elements": "O Si Si O O Si Si O O Si O O O O O O Si Si O O O O O Si O O O O O Si O O Si Si Si O O O O O Si O Si O O Si O Si O O O O O O Si Si Si O Si O Si O O O O O Si Si Si O O O O O Hf O O O O O Hf O Hf O Hf O O O O Hf O O O O O Hf O Hf Hf O Hf O O Hf Hf O O O O Hf O O Hf O O Hf Hf O Hf Hf O Hf Hf O O O Hf O O O O Hf O Hf O O Hf Hf O O O O O O O O Yb O O Yb Yb Yb Ti O O O O O O Yb Ti O O O Yb", "tags": "100010010110110111110011000011111010011100101100100110011100101100100111222212212121221211222221122221211212112212211212111111212112211222111111111111111111111111111", "positions_angstrom": [[1.962, 1.956, 10.503], [0.858, 0.258, 6.5], [0.683, 7.931, 6.152], [0.767, 7.976, 7.783], [6.016, 9.715, 9.286], [5.648, 7.048, 6.407], [1.409, 3.101, 6.565], [2.562, 5.99, 13.162], [6.904, 7.275, 5.355], [5.268, 0.622, 9.722], [9.048, 5.75, 12.459], [8.52, 2.298, 8.028], [6.144, 0.497, 15.256], [4.126, 10.168, 13.638], [2.857, 6.079, 7.872], [4.356, 10.444, 10.929], [2.461, 6.8, 11.715], [5.676, 3.46, 14.048], [10.408, 0.987, 12.296], [1.737, 9.701, 14.624], [10.346, 3.455, 6.307], [1.143, 9.414, 5.618], [6.552, 1.595, 9.976], [0.267, 10.035, 11.622], [4.306, 6.373, 5.751], [8.108, 4.556, 6.806], [7.948, 8.412, 7.439], [8.141, 2.042, 5.555], [8.928, 3.281, 15.709], [7.716, 2.659, 9.434], [8.439, 6.028, 9.01], [2.105, 3.315, 12.877], [6.869, 6.928, 16.105], [8.178, 8.204, 5.819], [4.874, 0.859, 14.375], [1.36, 10.481, 8.023], [1.685, 6.778, 5.624], [4.077, 1.401, 8.879], [10.356, 9.563, 10.094], [3.404, 8.135, 12.039], [8.206, 0.493, 6.108], [6.148, 6.028, 7.555], [3.103, 6.55, 17.734], [6.993, 0.261, 7.203], [5.505, 7.263, 15.333], [3.13, 9.399, 11.005], [1.627, 2.932, 8.152], [8.802, 3.104, 6.631], [1.902, 10.156, 11.798], [5.395, 8.51, 7.136], [6.852, 3.969, 9.057], [0.313, 7.502, 14.841], [3.272, 6.106, 10.514], [9.749, 0.4, 6.622], [2.838, 5.842, 6.278], [2.814, 2.434, 9.23], [0.279, 8.987, 14.271], [1.044, 4.882, 9.885], [6.639, 9.308, 7.872], [1.596, 1.596, 5.932], [2.7, 4.492, 13.795], [2.412, 4.269, 5.992], [2.374, 8.914, 9.655], [8.887, 2.941, 10.498], [9.667, 7.594, 5.629], [8.064, 9.692, 5.113], [2.597, 5.234, 9.32], [0.899, 9.18, 8.874], [7.376, 5.182, 8.124], [10.281, 8.968, 12.721], [3.838, 7.724, 18.549], [3.524, 3.895, 9.364], [4.594, 6.576, 22.075], [4.264, 8.325, 23.886], [3.115, 10.075, 23.46], [7.072, 4.826, 23.84], [7.793, 5.683, 15.481], [9.517, 8.328, 23.883], [7.115, 10.079, 21.88], [4.813, 1.928, 17.794], [0.451, 1.326, 22.354], [0.635, 1.454, 20.183], [5.708, 4.825, 22.362], [8.495, 0.925, 16.527], [3.118, 3.075, 23.458], [1.82, 4.831, 23.836], [9.75, 3.359, 13.338], [7.121, 6.57, 21.878], [5.86, 1.18, 20.246], [7.475, 9.812, 19.883], [4.591, 3.076, 22.067], [4.59, 10.078, 22.076], [9.842, 6.579, 22.07], [1.819, 1.326, 23.826], [9.516, 4.831, 23.887], [0.793, 10.146, 19.405], [0.637, 10.089, 17.323], [8.371, 6.576, 23.463], [5.706, 1.328, 22.365], [9.514, 1.321, 23.882], [8.37, 3.077, 23.468], [2.739, 0.002, 18.726], [1.866, 3.08, 21.874], [1.388, 3.209, 19.544], [2.273, 0.469, 16.601], [7.121, 3.076, 21.882], [3.346, 3.305, 19.521], [9.842, 3.08, 22.078], [0.601, 8.358, 20.225], [8.336, 4.545, 17.33], [9.836, 10.076, 22.065], [7.075, 8.325, 23.832], [0.481, 3.361, 16.241], [1.866, 10.073, 21.873], [1.87, 6.575, 21.874], [5.287, 2.974, 19.57], [10.309, 6.643, 19.529], [4.26, 1.33, 23.886], [4.504, 9.556, 18.503], [3.118, 6.575, 23.461], [9.623, 9.858, 14.974], [6.633, 1.544, 16.926], [6.899, 6.539, 19.658], [8.379, 7.965, 19.866], [0.555, 4.882, 20.263], [2.604, 7.143, 16.25], [0.457, 4.83, 22.359], [1.56, 6.243, 18.278], [1.823, 8.328, 23.83], [0.982, 7.18, 11.303], [10.067, 7.687, 17.663], [8.369, 10.075, 23.462], [7.072, 1.33, 23.841], [9.069, 9.565, 16.96], [10.258, 3.463, 18.092], [4.262, 4.821, 23.881], [0.455, 8.329, 22.355], [5.704, 8.327, 22.362], [7.081, 3.194, 18.134], [0.784, 1.626, 15.12], [8.639, 5.522, 19.127], [3.974, 5.239, 17.589], [9.215, 10.263, 18.969], [3.53, 1.557, 15.161], [1.997, 2.401, 17.355], [5.862, 8.456, 20.023], [2.183, 1.176, 13.371], [7.727, 8.275, 16.339], [3.889, 9.677, 16.561], [9.839, 6.102, 10.515], [3.798, 8.309, 14.77], [0.299, 3.038, 11.309], [0.669, 6.814, 16.503], [10.252, 5.307, 16.336], [4.304, 4.344, 14.14], [2.086, 4.343, 15.315], [5.273, 2.048, 13.314], [5.917, 3.15, 15.639], [6.936, 4.085, 13.318], [9.256, 1.486, 14.444], [8.601, 4.73, 13.795], [6.724, 6.216, 17.618], [5.863, 4.866, 20.196], [6.498, 10.223, 18.1], [3.863, 3.475, 16.554]]}, "structure_after_r2SCAN": {"cell_angstrom": [10.5, 10.5, 29.0], "elements": "O Si Si O O Si Si O O Si O O O O O O Si Si O O O O O Si O O O O O Si O O Si Si Si O O O O O Si O Si O O Si O Si O O O O O O Si Si Si O Si O Si O O O O O Si Si Si O O O O O Hf O O O O O Hf O Hf O Hf O O O O Hf O O O O O Hf O Hf Hf O Hf O O Hf Hf O O O O Hf O O Hf O O Hf Hf O Hf Hf O Hf Hf O O O Hf O O O O Hf O Hf O O Hf Hf O O O O O O O O Yb O O Yb Yb Yb Ti O O O O O O Yb Ti O O O Yb", "tags": "100010010110110111110011000011111010011100101100100110011100101100100111222212212121221211222221122221211212112212211212111111212112211222111111111111111111111111111", "positions_angstrom": [[1.99, 2.045, 10.547], [0.858, 0.258, 6.5], [0.683, 7.931, 6.152], [0.767, 7.976, 7.783], [6.005, 9.734, 9.275], [5.648, 7.048, 6.407], [1.409, 3.101, 6.565], [2.361, 6.163, 13.086], [6.904, 7.275, 5.355], [5.268, 0.658, 9.689], [9.048, 5.856, 12.318], [8.52, 2.298, 8.028], [6.079, 0.741, 14.989], [3.999, 10.404, 13.438], [2.857, 6.079, 7.872], [4.339, 10.503, 10.878], [2.41, 6.937, 11.646], [5.559, 3.672, 13.845], [10.38, 1.122, 12.16], [1.63, 9.873, 14.417], [10.346, 3.455, 6.307], [1.143, 9.414, 5.618], [6.567, 1.592, 9.964], [0.197, 10.162, 11.495], [4.306, 6.373, 5.751], [8.108, 4.556, 6.806], [7.948, 8.412, 7.439], [8.141, 2.042, 5.555], [8.773, 3.44, 15.513], [7.714, 2.663, 9.431], [8.421, 6.062, 8.969], [2.012, 3.501, 12.758], [6.778, 7.12, 15.846], [8.178, 8.204, 5.819], [4.76, 1.09, 14.175], [1.36, 10.481, 8.023], [1.685, 6.778, 5.624], [4.089, 1.471, 8.857], [10.291, 9.633, 9.99], [3.367, 8.248, 12.028], [8.206, 0.493, 6.108], [6.148, 6.028, 7.555], [3.05, 6.795, 17.449], [6.993, 0.261, 7.203], [5.422, 7.469, 15.068], [3.102, 9.491, 10.963], [1.627, 2.932, 8.152], [8.802, 3.104, 6.631], [1.828, 10.23, 11.679], [5.395, 8.51, 7.136], [6.852, 3.969, 9.057], [0.215, 7.646, 14.61], [3.261, 6.197, 10.503], [9.749, 0.4, 6.622], [2.838, 5.842, 6.278], [2.824, 2.486, 9.241], [0.179, 9.145, 14.096], [1.025, 4.978, 9.876], [6.639, 9.308, 7.872], [1.596, 1.596, 5.932], [2.608, 4.672, 13.677], [2.412, 4.269, 5.992], [2.396, 8.947, 9.612], [8.862, 2.961, 10.498], [9.667, 7.594, 5.629], [8.064, 9.692, 5.113], [2.593, 5.296, 9.327], [0.899, 9.18, 8.874], [7.376, 5.182, 8.124], [10.143, 9.106, 12.556], [3.778, 7.982, 18.255], [3.506, 3.955, 9.381], [4.518, 6.826, 21.747], [4.188, 8.576, 23.558], [3.04, 10.326, 23.132], [6.997, 5.076, 23.512], [7.701, 5.861, 15.244], [9.441, 8.579, 23.555], [7.04, 10.33, 21.552], [4.761, 2.05, 17.576], [0.376, 1.576, 22.026], [0.58, 1.704, 19.888], [5.632, 5.075, 22.034], [8.409, 1.094, 16.302], [3.042, 3.326, 23.13], [1.745, 5.082, 23.508], [9.741, 3.489, 13.235], [7.046, 6.82, 21.55], [5.81, 1.415, 19.951], [7.376, 10.055, 19.583], [4.516, 3.326, 21.739], [4.514, 10.329, 21.748], [9.767, 6.83, 21.742], [1.743, 1.576, 23.498], [9.44, 5.082, 23.559], [0.707, 10.382, 19.153], [0.53, 10.249, 17.098], [8.296, 6.826, 23.135], [5.631, 1.578, 22.037], [9.438, 1.572, 23.554], [8.294, 3.327, 23.14], [2.637, 0.204, 18.45], [1.79, 3.33, 21.546], [1.322, 3.448, 19.252], [2.127, 0.649, 16.349], [7.046, 3.327, 21.554], [3.296, 3.593, 19.104], [9.766, 3.33, 21.75], [0.5, 8.585, 19.92], [8.243, 4.764, 17.109], [9.76, 10.326, 21.737], [6.999, 8.576, 23.504], [0.356, 3.522, 16.01], [1.79, 10.323, 21.545], [1.795, 6.826, 21.546], [5.245, 3.215, 19.296], [10.213, 6.87, 19.252], [4.185, 1.581, 23.558], [4.415, 9.824, 18.199], [3.042, 6.825, 23.133], [9.527, 10.015, 14.799], [6.567, 1.766, 16.666], [6.804, 6.792, 19.368], [8.277, 8.208, 19.524], [0.476, 5.116, 19.959], [2.519, 7.384, 15.978], [0.381, 5.08, 22.031], [1.511, 6.454, 18.006], [1.747, 8.578, 23.502], [0.972, 7.379, 11.156], [9.982, 7.85, 17.389], [8.294, 10.326, 23.134], [6.996, 1.58, 23.513], [8.966, 9.738, 16.764], [10.152, 3.695, 17.851], [4.187, 5.072, 23.553], [0.38, 8.58, 22.027], [5.628, 8.578, 22.034], [6.96, 3.425, 17.888], [0.681, 1.772, 14.942], [8.546, 5.75, 18.879], [3.942, 5.505, 17.248], [9.134, 10.5, 18.732], [3.421, 1.773, 14.973], [1.851, 2.568, 17.15], [5.781, 8.698, 19.751], [2.116, 1.355, 13.139], [7.647, 8.454, 16.089], [3.799, 9.914, 16.287], [9.826, 6.302, 10.43], [3.713, 8.517, 14.523], [0.268, 3.195, 11.24], [0.599, 6.95, 16.255], [10.136, 5.453, 16.052], [4.226, 4.606, 13.904], [2.012, 4.497, 15.192], [5.104, 2.281, 13.094], [5.767, 3.348, 15.436], [6.878, 4.22, 13.136], [9.15, 1.613, 14.256], [8.536, 4.846, 13.668], [6.639, 6.421, 17.358], [5.776, 5.114, 19.901], [6.432, 10.428, 17.803], [3.735, 3.628, 16.456]]}, "run_times": ["melt and quench of 2 cells with the learned potential PET-MAD, 64 runs (165 atoms): 2,220 to 6,643 s each on 4 vCPUs (AMD EPYC, Intel Xeon).", "r²SCAN relaxation in VASP, 127 runs (165 atoms): 1,233 to 15,288 s each on 16 vCPUs (AMD EPYC, Intel Xeon).", "HSE06 single point in VASP, 4 runs (165 atoms): 1,239 to 1,842 s each on 16 vCPUs (AMD EPYC, Intel Xeon)."]}